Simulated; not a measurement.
{"subject": "Diffusion of one Fe adatom on diamond(111), with one H on each top C atom", "series": ["Adatoms on diamond(111), with one H on each top C atom, in which the adatom changes"], "substrate": "The cell has C₉₆H₃₂ and one adatom, in 10.06 × 10.06 Å at 120°, and is 22.3 Å high. The slab was cut from the bulk crystal, with 3 bilayers and an H-capped back. The lowest bilayer and its H are held. Its lattice constants are r²SCAN+rVV10's. The clean slab was relaxed in each semilocal method, also from one random shake, which found nothing lower by over 0.02 eV.", "method": {"r²SCAN+rVV10": "Plane-wave PAW in the DFT code, with a cutoff of 510 eV (the middle of a smooth one), 2 × 2 k-points centred on Γ, Gaussian smearing of 0.01 eV extrapolated to zero, and a dipole correction. Spin is collinear, with a free moment. Each site and saddle is converged to 0.03 eV/Å on DFT's own forces, and each saddle's DFT curvature along its path is negative or nearly zero, unless a doubt says otherwise. Forces had an SCF tolerance of 1e-6 eV an atom, which is looser than the default. Each energy had the default, and the program's search for lower electronic states.", "rev-vdW-DF2": "Converged in the same way in the same cell, with a cutoff of 510 eV. r²SCAN+rVV10's points didn't give its barriers, so it had a search of its own, from those paths.", "PBEsol": "Converged in the same way in the same cell, with a cutoff of 510 eV. r²SCAN+rVV10's points didn't give its barriers, so it had a search of its own, from those paths.", "HSE06+D3(BJ)": "Single points on r²SCAN+rVV10's structures, at 510 eV, with the search for lower electronic states. D3 has its published weights, under which its coefficients can jump along a path, so the barriers are HSE06's without it. Only each route's highest saddle was repeated.", "search": "The learned potential PET-OMat-S v1.0.0, corrected to this case's 97 r²SCAN+rVV10 points, proposed the structures. From 6 unlike places it found 5 sites and traced 8 paths between sites. Exchange with the surface's atoms isn't covered. Every energy here is DFT's, but which sites a saddle joins, and the stability of each point in other directions, rest on that corrected potential. Two uncorrected potentials also relaxed starts on and between the surface's caps. DFT tried 4 proposals of theirs, which gave no site under the lowest until then. Routes that stop at a minimum beneath the surface weren't sought.", "left_out": "The energies have no zero-point or thermal part, and no spin–orbit coupling. The cell is neutral, and the surface has no defects but those named."}, "known_errors": ["Against 87 measured barriers on flat faces, mostly of metals, r²SCAN+rVV10's median error is 26% (0.08 eV), more often too high than too low, which misses our mark of 20%. Between cases that share an adatom or a substrate and differ by over 0.1 eV, it has the right order in 169 of 186 pairs, with a mean error of 47% of the mean difference. The measurements have errors too, and those of different laboratories sometimes differ severalfold. Only 9 of them aren't on metals (Ge(001), Si(001), TiO2(110), graphene), and there the median error is 31% (0.09 eV), or 26% in PBEsol.", "Against 26 measured adsorption energies of metal atoms, nearly all on metals, r²SCAN+rVV10's median error is 26% (0.53 eV; always guessing the measured median gives 15%), and it binds too strongly in 21. That misses our mark of 10%.", "A harder search from other starts, begun on another potential, was made for 19 random cases of this sort (4 slower ones, on the less symmetric faces above all, had not ended, and may do worse). It changed 1 of 18 barriers by over 0.03 eV (+0.12 eV), and 3 more had a value in only one of the searches. Rearranged structures are only met by chance, and it met one over 0.1 eV below the usual search's lowest in 4 of those cases. In one its lowest site was 0.1 eV (3%) lower.", "Thicker or wider slabs of this sort weren't tried with an adatom."], "meanings": "An adsorption energy is from the clean slab and the free atom, and is negative where the atom binds. A barrier for hopping is the highest saddle on the lowest route that was found from the adatom's lowest site to a copy of it, less that site's energy. A structure counts as rearranged, and not as a site, if an atom of the slab has left its place, or if the adatom lies over 2 Å below where it would touch the slab from above (by covalent radii). Hydrogen isn't counted in that height, and at a site the hydrogens may have turned, and one may have left its atom, by up to 4.2 Å.", "doubts": ["Some of these results are doubtful; see the notes after them."], "energies_eV": {"barrier for hopping, in the easiest direction": {"r²SCAN+rVV10": 0.006, "rev-vdW-DF2": 0.001, "PBEsol": 0.012}, "adsorption energy at the search's lowest site, which is only metastable": {"r²SCAN+rVV10": -0.297, "rev-vdW-DF2": -0.245, "PBEsol": -0.264, "HSE06+D3(BJ)": -0.193}, "adsorption energy in a structure with a surface bond to H opened": {"r²SCAN+rVV10": -0.474, "rev-vdW-DF2": -0.311, "PBEsol": -0.526}}, "not_found": ["HSE06 has no barrier for hopping in the easiest direction, as it puts the saddle's structure 0.030 eV below the site's."], "agreement_between_methods": ["The barrier for hopping spans 0.011 eV among these 3 methods.", "The adsorption energy spans 0.104 eV among these 4 methods, or 42% of their mean size.", "The adsorption energy in a structure with a surface bond to H opened spans 0.215 eV among these 3 methods, or 49% of their mean size.", "They agree on the sign of each energy that more than one of them gives."], "rates_per_second": {"about": "At 25, 100, 250 and 400 °C, for crossing one copy of that saddle from the site that its barrier counts from, by transition-state theory with no tunnelling or recrossing. The prefactors haven't been checked against measurements, and an error of 0.1 eV in a barrier changes a rate 49-fold at 25 °C and 5.6-fold at 400 °C.", "hopping, in the easiest direction": {"prefactor": "6.2e12, 7.8e12, 1.1e13, 1.4e13 (assumed to be kT/h, so these rates may be tenfold off or more)", "note": "The barrier is under 3 kT from 25 °C in r²SCAN+rVV10, rev-vdW-DF2 and PBEsol. The motion is then no longer by separate hops, and the rate is only a scale.", "r²SCAN+rVV10": "4.9e12, 6.5e12, 9.5e12, 1.3e13", "rev-vdW-DF2": "6.0e12, 7.5e12, 1.1e13, 1.4e13", "PBEsol": "3.9e12, 5.4e12, 8.4e12, 1.1e13", "fastest_over_slowest": "1.5, 1.4, 1.3, 1.2"}}, "routes_in_r²SCAN+rVV10": {"barrier for hopping, in the easiest direction": "Routes of this height span the whole plane. On the corrected potential one of them has 5 moves, of 0.3, 0.5, 0.8, 0.5 and 0.6 Å, and advances by (-2.5, 0.0) Å."}, "sites_and_saddles_in_r²SCAN+rVV10": {"lowest site": {"nearest_neighbours_A": "1 H at 2.39, 1 H at 2.40, 1 H at 2.48, 2 C at 3.36, 1 H at 3.41, 1 C at 3.42, 1 H at 3.52, 1 H at 3.53, 1 C at 3.54", "height_over_the_clean_slab's_outermost_atom_A": 1.94, "most_displaced_atom_of_the_slab": "C, by 0.01 Å", "adatom's_Bader_charge_e": 0.04, "adatom's_Hirshfeld_moment_muB": 3.89, "cell's_moment_muB": 4.0, "highest_filled_and_lowest_empty_level_at_the_sampled_k_points_from_the_vacuum_eV": {"r²SCAN+rVV10": [-4.06, -2.96], "HSE06+D3(BJ)": [-4.52, -2.47]}, "atoms_around_the_adatom_A": "Fe 0.00 0.00 0.00; H -0.08 1.40 -1.94; H 1.19 -0.79 -1.94; H -1.34 -0.78 -1.94; C -0.08 1.40 -3.05; C 1.18 -0.78 -3.05; H 2.44 1.39 -1.94; C -1.33 -0.78 -3.05; H -2.59 1.39 -1.94; H -0.08 -2.96 -1.94; C -0.08 -0.06 -3.53; C 2.44 1.40 -3.04"}, "saddle of the hop": {"energy_over_the_lowest_site_eV": 0.006, "nearest_neighbours_A": "1 H at 2.26, 1 H at 2.67, 1 H at 2.69, 1 C at 3.30", "height_over_the_clean_slab's_outermost_atom_A": 2.04, "most_displaced_atom_of_the_slab": "C, by 0.02 Å", "adatom's_Bader_charge_e": 0.03, "adatom's_Hirshfeld_moment_muB": 3.9, "cell's_moment_muB": 4.0, "highest_filled_and_lowest_empty_level_at_the_sampled_k_points_from_the_vacuum_eV": {"r²SCAN+rVV10": [-4.13, -3.02], "HSE06+D3(BJ)": [-4.58, -2.52]}, "adatom's_rough_share_of_the_motion_along_the_path": 0.99, "atoms_around_the_adatom_A": "Fe 0.00 0.00 0.00; H -0.87 0.47 -2.04; H 1.66 0.46 -2.04; H 0.40 -1.72 -2.03; C -0.86 0.46 -3.16; H 0.40 2.63 -2.03; H -2.11 -1.72 -2.03; C 1.66 0.46 -3.15; C 0.40 -1.72 -3.14; C 0.40 1.19 -3.63; C -0.86 -0.99 -3.63; H -2.11 2.64 -2.03; H 2.91 -1.71 -2.03; H -3.37 0.46 -2.03; C 1.66 -0.99 -3.63; C 0.40 2.64 -3.14; C -2.11 -1.72 -3.14"}, "other site 1": {"energy_over_the_lowest_site_eV": 0.002, "nearest_neighbours_A": "2 H at 2.36, 1 H at 2.78, 1 H at 3.10, 2 C at 3.35, 1 C at 3.61", "height_over_the_clean_slab's_outermost_atom_A": 1.98, "most_displaced_atom_of_the_slab": "C, by 0.01 Å", "adatom's_Bader_charge_e": 0.03, "adatom's_Hirshfeld_moment_muB": 3.89, "cell's_moment_muB": 4.0, "highest_filled_and_lowest_empty_level_at_the_sampled_k_points_from_the_vacuum_eV": {"r²SCAN+rVV10": [-4.09, -2.99]}, "atoms_around_the_adatom_A": "Fe 0.00 0.00 0.00; H -0.44 1.21 -1.98; H 0.82 -0.99 -1.98; H -1.70 -0.98 -1.98; H 2.07 1.20 -1.98; C -0.44 1.20 -3.10; C 0.82 -0.98 -3.10; C -0.44 -0.26 -3.58; C -1.70 -0.98 -3.09; H -0.44 -3.16 -1.98; H -2.96 1.20 -1.98; C 2.07 1.20 -3.09; H 0.81 3.37 -1.98; H 3.33 -0.98 -1.98; C 2.07 -0.25 -3.57; C 0.82 1.92 -3.57"}, "other site 2": {"energy_over_the_lowest_site_eV": 0.002, "nearest_neighbours_A": "2 H at 2.33, 1 H at 2.73, 1 H at 3.10, 2 C at 3.31", "height_over_the_clean_slab's_outermost_atom_A": 1.94, "most_displaced_atom_of_the_slab": "C, by 0.01 Å", "adatom's_Bader_charge_e": 0.03, "adatom's_Hirshfeld_moment_muB": 3.89, "cell's_moment_muB": 4.0, "highest_filled_and_lowest_empty_level_at_the_sampled_k_points_from_the_vacuum_eV": {"r²SCAN+rVV10": [-4.07, -2.95]}, "atoms_around_the_adatom_A": "Fe 0.00 0.00 0.00; H -0.42 -1.22 -1.94; H 0.85 0.97 -1.94; H -1.67 0.97 -1.94; H 2.10 -1.21 -1.94; C -0.41 -1.21 -3.06; C 0.84 0.97 -3.06; C -1.67 0.97 -3.05; C 0.84 -0.49 -3.54; H -2.93 -1.21 -1.94; H -0.41 3.14 -1.94; C 2.10 -1.21 -3.04; C -1.67 -0.49 -3.53; C -0.42 1.69 -3.53; H 0.84 -3.39 -1.94; H 3.35 0.97 -1.94"}, "other site 3": {"energy_over_the_lowest_site_eV": 0.012, "nearest_neighbours_A": "1 H at 2.21, 2 H at 2.83, 1 C at 3.28", "height_over_the_clean_slab's_outermost_atom_A": 2.08, "most_displaced_atom_of_the_slab": "C, by 0.02 Å", "adatom's_Bader_charge_e": 0.03, "adatom's_Hirshfeld_moment_muB": 3.9, "cell's_moment_muB": 4.0, "highest_filled_and_lowest_empty_level_at_the_sampled_k_points_from_the_vacuum_eV": {"r²SCAN+rVV10": [-4.15, -3.06]}, "atoms_around_the_adatom_A": "Fe 0.00 0.00 0.00; H 0.00 0.73 -2.08; H -1.25 -1.46 -2.07; H 1.26 -1.46 -2.07; C 0.00 0.72 -3.20; H -2.51 0.72 -2.07; H 2.51 0.72 -2.07; C -1.26 -1.46 -3.18; C 1.26 -1.46 -3.18; C 0.00 -0.74 -3.67; H -1.25 2.89 -2.07; H 1.26 2.89 -2.07; C -2.51 0.72 -3.18; C 2.52 0.72 -3.18; C -1.26 1.45 -3.67; C 1.26 1.45 -3.67; H 0.00 -3.64 -2.07"}, "structure with a surface bond to H opened": {"found": "Apart from the search, by a relaxation that began with the atom inside such a bond. Here one C–H bond has gone from 1.10 to 3.51 Å, with that H 1.62 Å from the adatom. Any other method relaxed this structure.", "nearest_neighbours_A": "1 H at 1.62, 1 C at 2.03", "height_over_the_clean_slab's_outermost_atom_A": 0.95, "most_displaced_atom_of_the_slab": "H, by 2.47 Å, with its neighbours 1 Fe at 1.62 Å", "adatom's_Hirshfeld_moment_muB": 3.69, "atoms_around_the_adatom_A": "Fe 0.00 0.00 0.00; H 0.47 0.73 1.37; C 0.01 0.04 -2.03; H -1.26 -2.15 -0.95; H 1.27 -2.15 -0.95; H -2.52 0.04 -0.95; H 2.53 0.03 -0.95; H -1.25 2.22 -0.95; H 1.27 2.22 -0.95; C 0.01 -1.41 -2.54; C -1.25 0.76 -2.54; C 1.26 0.76 -2.54; C -1.25 -2.15 -2.06; C 1.26 -2.15 -2.06; C -2.51 0.04 -2.06; C 2.52 0.04 -2.06; C -1.25 2.21 -2.06; C 1.26 2.21 -2.06; C -2.51 -1.42 -2.54; C 2.52 -1.42 -2.54; C 0.01 2.94 -2.54"}}, "in_the_other_searches": {"rev-vdW-DF2": {"lowest site": {"nearest_neighbours_A": "2 H at 2.48, 1 H at 2.85, 1 H at 3.23, 2 C at 3.48, 1 C at 3.75, 1 C at 3.76", "size_of_the_adatom's_moment_muB": 3.86}, "saddle of the easiest hop": {"nearest_neighbours_A": "1 H at 2.34, 1 H at 2.64, 1 H at 2.75, 1 H at 3.34, 1 C at 3.38", "size_of_the_adatom's_moment_muB": 3.86}}, "PBEsol": {"lowest site": {"nearest_neighbours_A": "3 H at 2.22, 3 C at 3.16, 1 C at 3.29", "size_of_the_adatom's_moment_muB": 3.8}, "saddle of the easiest hop": {"nearest_neighbours_A": "2 H at 2.19, 1 H at 2.76, 1 H at 2.86, 2 C at 3.18", "size_of_the_adatom's_moment_muB": 3.81}}}, "clean_surface": {"band_edges_on_a_Γ_centred_3x3_mesh_from_the_vacuum_eV": {"r²SCAN+rVV10": [-3.81, -0.71], "HSE06+D3(BJ)": [-4.24, -0.72]}, "the_same_at_the_k_points_of_the_adatom's_runs,_which_can_miss_the_edges": {"r²SCAN+rVV10": [-3.81, -0.7], "HSE06+D3(BJ)": [-4.24, -0.72]}}, "free_atom": {"moment_muB": {"r²SCAN+rVV10": 4.0, "rev-vdW-DF2": 4.0, "PBEsol": 4.0, "HSE06+D3(BJ)": 4.0}}, "notes_on_the_results": {"doubts": ["The search's lowest site opens no bond of the surface's caps. A separate start, with the atom inside one of the surface's bonds to H, ended with one C–H bond open, 0.18 eV lower in r²SCAN+rVV10. So any barriers are those of a metastable adatom, and the barrier to that reaction wasn't calculated.", "The search in r²SCAN+rVV10 ended with a site or path that DFT hadn't converged and that might change a barrier."]}, "run_times": ["r²SCAN+rVV10 relaxation of a clean slab (128 atoms): 45 s on 16 vCPUs (AMD EPYC).", "search for sites and paths on the learned potential PET-OMat-S v1.0.0 (129 atoms): 303 s on 16 vCPUs (AMD EPYC).", "r²SCAN+rVV10 single points that steer the search in the DFT code, 9 runs (129 atoms): 12 to 43 s each on one H100.", "search for sites and paths on the learned potential PET-OMat-S v1.0.0, corrected to the DFT points so far, 13 runs (129 atoms): 185 to 1,022 s each on 16 vCPUs (AMD EPYC, Intel Xeon).", "r²SCAN+rVV10 points that settle a minimum, and its search for lower states, in the DFT code, 7 runs (129 atoms): 50 to 136 s each on one H100.", "r²SCAN+rVV10 points that settle a saddle, and its search for lower states, in the DFT code, 8 runs (129 atoms): 71 to 420 s each on one H100.", "search for sites between the caps, on the learned potential PET-OMat-S v1.0.0 (129 atoms): 99 s on 16 vCPUs (AMD EPYC).", "search for sites between the caps, on the learned potential PET-MAD-S v1.6.0 (129 atoms): 84 s on 16 vCPUs (AMD EPYC).", "r²SCAN+rVV10 single point of a clean slab, with the search for lower states, in the DFT code (128 atoms): 45 s on 16 vCPUs (AMD EPYC).", "r²SCAN+rVV10 states of a free atom in the DFT code (1 atoms): 74 s on 8 vCPUs (AMD EPYC).", "r²SCAN+rVV10 single point of a clean slab, for its band edges, in the DFT code (128 atoms): 9 s on one H200.", "rev-vdW-DF2 relaxation of a clean slab, 2 runs (128 atoms): 20 to 63 s each on 16 vCPUs (AMD EPYC).", "rev-vdW-DF2 points that settle a minimum, and its search for lower states, in the DFT code, 9 runs (129 atoms): 34 to 93 s each on one H100.", "PBEsol relaxation of a clean slab, 2 runs (128 atoms): 10 to 36 s each on 16 vCPUs (AMD EPYC).", "PBEsol points that settle a minimum, and its search for lower states, in the DFT code, 6 runs (129 atoms): 46 to 87 s each on one H100.", "r²SCAN+rVV10 single points for the adatom's vibrations in the DFT code, 2 runs (129 atoms): 35 to 44 s each on one H100.", "rev-vdW-DF2 single point of a clean slab, with the search for lower states, in the DFT code (128 atoms): 54 s on 16 vCPUs (AMD EPYC).", "rev-vdW-DF2 states of a free atom in the DFT code (1 atoms): 270 s on 8 vCPUs (AMD EPYC).", "rev-vdW-DF2 points that settle a saddle, and its search for lower states, in the DFT code, 6 runs (129 atoms): 66 to 353 s each on one H100.", "rev-vdW-DF2 single points that steer the search in the DFT code, 2 runs (129 atoms): 18 to 19 s each on one H100.", "PBEsol single point of a clean slab, with the search for lower states, in the DFT code (128 atoms): 37 s on 16 vCPUs (AMD EPYC).", "PBEsol states of a free atom in the DFT code (1 atoms): 42 s on 8 vCPUs (AMD EPYC).", "PBEsol points that settle a saddle, and its search for lower states, in the DFT code, 2 runs (129 atoms): 168 to 205 s each on one H100.", "PBEsol single points that steer the search in the DFT code (129 atoms): 26 s on one H100.", "HSE06+D3(BJ) single point of a clean slab, with the search for lower states, in the DFT code (128 atoms): 29 s on one H200.", "HSE06+D3(BJ) states of a free atom in the DFT code (1 atoms): 283 s on 8 vCPUs (Intel Xeon).", "HSE06+D3(BJ) single point of a clean slab, for its band edges, in the DFT code (128 atoms): 12 s on one H200.", "HSE06+D3(BJ) single points, with the search for lower states, in the DFT code (129 atoms): 181 s on one H100."]}